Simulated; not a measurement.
{"formula": "SrRhGa2", "space_group": "Pnma", "property": "orbital make-up of the electronic states", "method": {"name": "r²SCAN, with Löwdin's projections of the states", "program": "our DFT code", "known_error": "In our tests on 61 crystals, our DFT code and VASP agreed within 0.05 eV on a centre and 1 point on a share nine times in ten, but another choice of orbitals often changes a share by 10 to 60% of itself, and typically moves a centre by 0.1 eV, or by 0.3 for an early metal's d and 0.7 for a metal's p."}, "notes": ["Our DFT code projects the states on free atoms' orbitals, made orthogonal by Löwdin's method, and our own script averages over energy, so counts and shares are approximate.", "A shell's centre is the mean energy of the middle 80% of its filled states, over all its element's atoms, and its marks are the means around their 10% and 90% points. Its count includes its share of the bonds, so a formally empty shell has one too.", "Energies are from the Fermi level, and states are counted down to −12 eV, or −17 for Ga 4s and Ga 4p. A shell may have gaps between its marks, so its centre is a mean and needn't be a level. Weight in a distant band can pull a mark far out, and the centre too.", "Densities of states are of both spins, and are converged to about 5%, except beside narrow peaks and in dips. Those at the Fermi level are averaged over about 0.1 eV, so beside a steep edge they take in its tail.", "The rest of the states lies in shells that aren't named, such as most elements' outer s, or in no orbital, as between the atoms. Most metals' empty p shells aren't projected on, so their neighbours' counts and shares take in part of that weight.", "The empty d shell of Sr is projected on for the shares, and not for the counts.", "The d shell of Sr is wide enough to take in part of the neighbours' states, so its weight at the Fermi level can be too high."], "values": {"filled_shells": {"Rh 4d": {"electrons_per_atom": 8.5, "centre_eV": -2.56, "lower_mark_eV": -4.2, "upper_mark_eV": -1.3}, "Ga 4s": {"electrons_per_atom": 1.2, "centre_eV": -6.75, "lower_mark_eV": -8.9, "upper_mark_eV": -2.8}, "Ga 4p": {"electrons_per_atom": 2.3, "centre_eV": -2.84, "lower_mark_eV": -6.7, "upper_mark_eV": -0.5}}, "states_at_the_fermi_level_per_eV_per_atom": 0.26, "mean_states_per_eV_per_atom_in_ranges_from_the_fermi_level": {"−1.5 to 0 eV": 0.47, "−0.3 to 0 eV": 0.41, "0 to 0.3 eV": 0.26, "0 to 1.5 eV": 0.44}, "shares_at_the_fermi_level_percent": {"Ga 4p": 41, "Rh 4d": 30, "Sr 4d": 20, "Ga 4s": 4, "the rest": 5}, "states_at_the_fermi_level_per_eV_per_atom_of_its_element": {"Sr 4d": 0.21, "Rh 4d": 0.32, "Ga 4s": 0.018, "Ga 4p": 0.22}}, "structure": {"cell": {"a": 7.604, "b": 6.787, "c": 6.241}, "sites": [["Sr", "4c", 0.0337, 0.25, 0.1113], ["Rh", "4c", 0.3558, 0.25, 0.8436], ["Ga", "8d", 0.1508, 0.0601, 0.5854]], "relaxed_in": "r²SCAN", "starting_structure": "a calculated one from the Alexandria database"}, "ground_state": {"method": "r²SCAN", "program": "our DFT code", "energy_above_hull_meV_per_atom": 58, "magnetic_order": "none"}, "notes_on_the_results": {"notes": ["Within 1.5 eV of the Fermi level the density of states, per eV and atom and averaged over about 0.1 eV, is highest (0.60) at −0.95 eV. Within 1.5 eV of the Fermi level it is lowest (0.26) at +0.15 eV."]}, "run_times": {"this_property": ["Our DFT code, r²SCAN single point with density of states, 2 runs (16 atoms, 180 k-points, 990-point k-mesh for the density of states): 66 s to 1.9 min each on 16 vCPUs (Intel Xeon).", "Of these, the runs added for the analysis of the shells (methods run: r²SCAN) used 18 vCPU-minutes.", "Of these, the runs added for the analysis of the Fermi level (methods run: r²SCAN) used 30 vCPU-minutes.", "A calculation may also rest on runs that weren't added for it."]}}